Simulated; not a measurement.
{"series": "dissociative adsorption, as the site's atoms change (reaction: SiH₃CH₃(g) → SiH₃* + CH₃*; crystal: Si; face: (001)-2×1; cover of the other sites: H; site: neighbouring atoms of two dimers in one row)", "what_changes": "the site's atoms", "about": "These values are gathered from the members' own records, and the series may have further members that aren't given here. A pair of members is compared in the methods that have both. The methods disagree on it if two put it in opposite orders, each by more than any stated margin, and it's otherwise too close to tell if one is within that margin. Signs are counted likewise. A percentage is null where the mean size is within the margin. Agreement between methods doesn't show that they're right.", "quantities": [{"quantity": "the barrier from the lowest earlier minimum on the surface to the saddle, in eV", "methods_and_checks": ["Plane-wave PAW DFT on slabs in the DFT code, with no zero-point terms. A learned potential proposed the structures, r²SCAN+rVV10 converged them, and any other method is a single point on those. This sort of step missed our check against measurements. Against 3 measured activation energies of hydrides' and HCl's sticking on Si(001) and Ge(001), with zero-point terms added and the lowest of our mechanisms for each, r²SCAN+rVV10 was off by 0.33 eV on average (98% of their mean size), and too low in each. On the same structures the error was 0.26 eV (77%) in HSE06-D3(BJ), 0.21 eV (62%) in rev-vdW-DF2, 0.19 eV (57%) in RPBE. An apparent activation energy of sticking is only a rough measure of the saddle's energy from the gas. RPBE has no dispersion term, so can put a state that dispersion binds, as it does a large adsorbed molecule, far too high. The methods' agreement is therefore also counted without it."], "members": [{"member": "at neighbouring atoms of two dimers in one row (bare Ge and bare Ge)", "r²SCAN+rVV10": 1.16, "HSE06-D3(BJ)": 1.12, "rev-vdW-DF2": 1.19, "RPBE": 1.26}, {"member": "at neighbouring atoms of two dimers in one row (bare Si and bare Ge)", "r²SCAN+rVV10": 1.11, "HSE06-D3(BJ)": 1.09, "rev-vdW-DF2": 1.17, "RPBE": 1.1}, {"member": "at neighbouring atoms of two dimers in one row (bare Si and bare Si)", "r²SCAN+rVV10": 1.0, "HSE06-D3(BJ)": 0.96, "rev-vdW-DF2": 1.04, "RPBE": 1.05}], "agreement": {"margin": 0.03, "all methods but RPBE": {"on_each_member's_sign": {"agree": 3, "disagree": 0}, "on_each_pair's_order": {"agree": 2, "disagree": 0, "too_close_to_tell": 1}}, "all methods": {"on_each_member's_sign": {"agree": 3, "disagree": 0}, "on_each_pair's_order": {"agree": 2, "disagree": 0, "too_close_to_tell": 1}}, "HSE06-D3(BJ) against r²SCAN+rVV10": {"on_each_member's_sign": {"agree": 3, "disagree": 0}, "on_each_pair's_order": {"agree": 2, "disagree": 0, "too_close_to_tell": 1}, "mean_difference": -0.0333, "mean_absolute_difference_as_percent_of_the_mean_size": 3.1, "mean_absolute_difference_in_changes_between_members_as_percent_of_their_mean_size": 12.5}, "rev-vdW-DF2 against r²SCAN+rVV10": {"on_each_member's_sign": {"agree": 3, "disagree": 0}, "on_each_pair's_order": {"agree": 2, "disagree": 0, "too_close_to_tell": 1}, "mean_difference": 0.0433, "mean_absolute_difference_as_percent_of_the_mean_size": 4.0, "mean_absolute_difference_in_changes_between_members_as_percent_of_their_mean_size": 18.7}, "RPBE against r²SCAN+rVV10": {"on_each_member's_sign": {"agree": 3, "disagree": 0}, "on_each_pair's_order": {"agree": 3, "disagree": 0}, "mean_difference": 0.0467, "mean_absolute_difference_as_percent_of_the_mean_size": 4.9, "mean_absolute_difference_in_changes_between_members_as_percent_of_their_mean_size": 68.8}}}, {"quantity": "the largest rise on the whole way from the reactants to the products, any desorption included, in eV", "methods_and_checks": ["Plane-wave PAW DFT on slabs in the DFT code, with no zero-point terms. A learned potential proposed the structures, r²SCAN+rVV10 converged them, and any other method is a single point on those. This sort of step missed our check against measurements. Against 3 measured activation energies of hydrides' and HCl's sticking on Si(001) and Ge(001), with zero-point terms added and the lowest of our mechanisms for each, r²SCAN+rVV10 was off by 0.33 eV on average (98% of their mean size), and too low in each. On the same structures the error was 0.26 eV (77%) in HSE06-D3(BJ), 0.21 eV (62%) in rev-vdW-DF2, 0.19 eV (57%) in RPBE. An apparent activation energy of sticking is only a rough measure of the saddle's energy from the gas. RPBE has no dispersion term, so can put a state that dispersion binds, as it does a large adsorbed molecule, far too high. The methods' agreement is therefore also counted without it."], "members": [{"member": "at neighbouring atoms of two dimers in one row (bare Ge and bare Ge)", "r²SCAN+rVV10": 1.16, "HSE06-D3(BJ)": 1.12, "rev-vdW-DF2": 1.19, "RPBE": 1.34}, {"member": "at neighbouring atoms of two dimers in one row (bare Si and bare Ge)", "r²SCAN+rVV10": 1.11, "HSE06-D3(BJ)": 1.09, "rev-vdW-DF2": 1.17, "RPBE": 1.1}, {"member": "at neighbouring atoms of two dimers in one row (bare Si and bare Si)", "r²SCAN+rVV10": 1.0, "HSE06-D3(BJ)": 0.96, "rev-vdW-DF2": 1.04, "RPBE": 1.13}], "agreement": {"margin": 0.03, "all methods but RPBE": {"on_each_member's_sign": {"agree": 3, "disagree": 0}, "on_each_pair's_order": {"agree": 2, "disagree": 0, "too_close_to_tell": 1}}, "all methods": {"on_each_member's_sign": {"agree": 3, "disagree": 0}, "on_each_pair's_order": {"agree": 1, "disagree": 0, "too_close_to_tell": 2}}, "HSE06-D3(BJ) against r²SCAN+rVV10": {"on_each_member's_sign": {"agree": 3, "disagree": 0}, "on_each_pair's_order": {"agree": 2, "disagree": 0, "too_close_to_tell": 1}, "mean_difference": -0.0333, "mean_absolute_difference_as_percent_of_the_mean_size": 3.1, "mean_absolute_difference_in_changes_between_members_as_percent_of_their_mean_size": 12.5}, "rev-vdW-DF2 against r²SCAN+rVV10": {"on_each_member's_sign": {"agree": 3, "disagree": 0}, "on_each_pair's_order": {"agree": 2, "disagree": 0, "too_close_to_tell": 1}, "mean_difference": 0.0433, "mean_absolute_difference_as_percent_of_the_mean_size": 4.0, "mean_absolute_difference_in_changes_between_members_as_percent_of_their_mean_size": 18.7}, "RPBE against r²SCAN+rVV10": {"on_each_member's_sign": {"agree": 3, "disagree": 0}, "on_each_pair's_order": {"agree": 2, "disagree": 0, "too_close_to_tell": 1}, "mean_difference": 0.1, "mean_absolute_difference_as_percent_of_the_mean_size": 9.8, "mean_absolute_difference_in_changes_between_members_as_percent_of_their_mean_size": 118.8}}}, {"quantity": "the saddle's energy from the gas, in eV", "methods_and_checks": ["Plane-wave PAW DFT on slabs in the DFT code, with no zero-point terms. A learned potential proposed the structures, r²SCAN+rVV10 converged them, and any other method is a single point on those. This sort of step missed our check against measurements. Against 3 measured activation energies of hydrides' and HCl's sticking on Si(001) and Ge(001), with zero-point terms added and the lowest of our mechanisms for each, r²SCAN+rVV10 was off by 0.33 eV on average (98% of their mean size), and too low in each. On the same structures the error was 0.26 eV (77%) in HSE06-D3(BJ), 0.21 eV (62%) in rev-vdW-DF2, 0.19 eV (57%) in RPBE. An apparent activation energy of sticking is only a rough measure of the saddle's energy from the gas. RPBE has no dispersion term, so can put a state that dispersion binds, as it does a large adsorbed molecule, far too high. The methods' agreement is therefore also counted without it."], "members": [{"member": "at neighbouring atoms of two dimers in one row (bare Ge and bare Ge)", "r²SCAN+rVV10": 0.75, "HSE06-D3(BJ)": 0.57, "rev-vdW-DF2": 0.63, "RPBE": 1.34}, {"member": "at neighbouring atoms of two dimers in one row (bare Si and bare Ge)", "r²SCAN+rVV10": 0.61, "HSE06-D3(BJ)": 0.46, "rev-vdW-DF2": 0.5, "RPBE": 1.09}, {"member": "at neighbouring atoms of two dimers in one row (bare Si and bare Si)", "r²SCAN+rVV10": 0.7, "HSE06-D3(BJ)": 0.52, "rev-vdW-DF2": 0.56, "RPBE": 1.13}], "agreement": {"margin": 0.03, "all methods but RPBE": {"on_each_member's_sign": {"agree": 3, "disagree": 0}, "on_each_pair's_order": {"agree": 3, "disagree": 0}}, "all methods": {"on_each_member's_sign": {"agree": 3, "disagree": 0}, "on_each_pair's_order": {"agree": 3, "disagree": 0}}, "HSE06-D3(BJ) against r²SCAN+rVV10": {"on_each_member's_sign": {"agree": 3, "disagree": 0}, "on_each_pair's_order": {"agree": 3, "disagree": 0}, "mean_difference": -0.17, "mean_absolute_difference_as_percent_of_the_mean_size": 24.8, "mean_absolute_difference_in_changes_between_members_as_percent_of_their_mean_size": 21.4}, "rev-vdW-DF2 against r²SCAN+rVV10": {"on_each_member's_sign": {"agree": 3, "disagree": 0}, "on_each_pair's_order": {"agree": 3, "disagree": 0}, "mean_difference": -0.123, "mean_absolute_difference_as_percent_of_the_mean_size": 18.0, "mean_absolute_difference_in_changes_between_members_as_percent_of_their_mean_size": 21.4}, "RPBE against r²SCAN+rVV10": {"on_each_member's_sign": {"agree": 3, "disagree": 0}, "on_each_pair's_order": {"agree": 3, "disagree": 0}, "mean_difference": 0.5, "mean_absolute_difference_as_percent_of_the_mean_size": 72.8, "mean_absolute_difference_in_changes_between_members_as_percent_of_their_mean_size": 114.3}}}, {"quantity": "the adsorption energy, in eV", "methods_and_checks": ["Plane-wave PAW DFT on slabs in the DFT code, with no zero-point terms. A learned potential proposed the structures, r²SCAN+rVV10 converged them, and any other method is a single point on those. This sort of step missed our check against measurements. Against 3 measured activation energies of hydrides' and HCl's sticking on Si(001) and Ge(001), with zero-point terms added and the lowest of our mechanisms for each, r²SCAN+rVV10 was off by 0.33 eV on average (98% of their mean size), and too low in each. On the same structures the error was 0.26 eV (77%) in HSE06-D3(BJ), 0.21 eV (62%) in rev-vdW-DF2, 0.19 eV (57%) in RPBE. An apparent activation energy of sticking is only a rough measure of the saddle's energy from the gas. RPBE has no dispersion term, so can put a state that dispersion binds, as it does a large adsorbed molecule, far too high. The methods' agreement is therefore also counted without it."], "members": [{"member": "at neighbouring atoms of two dimers in one row (bare Ge and bare Ge)", "r²SCAN+rVV10": -0.41, "HSE06-D3(BJ)": -0.56, "rev-vdW-DF2": -0.56, "RPBE": 0.08}, {"member": "at neighbouring atoms of two dimers in one row (bare Si and bare Ge)", "r²SCAN+rVV10": -0.5, "HSE06-D3(BJ)": -0.63, "rev-vdW-DF2": -0.67, "RPBE": -0.01}, {"member": "at neighbouring atoms of two dimers in one row (bare Si and bare Si)", "r²SCAN+rVV10": -0.3, "HSE06-D3(BJ)": -0.44, "rev-vdW-DF2": -0.48, "RPBE": 0.09}], "agreement": {"margin": 0.03, "all methods but RPBE": {"on_each_member's_sign": {"agree": 3, "disagree": 0}, "on_each_pair's_order": {"agree": 3, "disagree": 0}}, "all methods": {"on_each_member's_sign": {"agree": 0, "disagree": 2, "too_close_to_tell": 1}, "on_each_pair's_order": {"agree": 2, "disagree": 0, "too_close_to_tell": 1}}, "HSE06-D3(BJ) against r²SCAN+rVV10": {"on_each_member's_sign": {"agree": 3, "disagree": 0}, "on_each_pair's_order": {"agree": 3, "disagree": 0}, "mean_difference": -0.14, "mean_absolute_difference_as_percent_of_the_mean_size": 34.7, "mean_absolute_difference_in_changes_between_members_as_percent_of_their_mean_size": 10.0}, "rev-vdW-DF2 against r²SCAN+rVV10": {"on_each_member's_sign": {"agree": 3, "disagree": 0}, "on_each_pair's_order": {"agree": 3, "disagree": 0}, "mean_difference": -0.167, "mean_absolute_difference_as_percent_of_the_mean_size": 41.3, "mean_absolute_difference_in_changes_between_members_as_percent_of_their_mean_size": 15.0}, "RPBE against r²SCAN+rVV10": {"on_each_member's_sign": {"agree": 0, "disagree": 2, "too_close_to_tell": 1}, "on_each_pair's_order": {"agree": 2, "disagree": 0, "too_close_to_tell": 1}, "mean_difference": 0.457, "mean_absolute_difference_as_percent_of_the_mean_size": 113.2, "mean_absolute_difference_in_changes_between_members_as_percent_of_their_mean_size": 50.0}}}, {"quantity": "the reaction energy, in eV", "methods_and_checks": ["Plane-wave PAW DFT on slabs in the DFT code, with no zero-point terms. A learned potential proposed the structures, r²SCAN+rVV10 converged them, and any other method is a single point on those. This sort of step missed our check against measurements. Against 3 measured activation energies of hydrides' and HCl's sticking on Si(001) and Ge(001), with zero-point terms added and the lowest of our mechanisms for each, r²SCAN+rVV10 was off by 0.33 eV on average (98% of their mean size), and too low in each. On the same structures the error was 0.26 eV (77%) in HSE06-D3(BJ), 0.21 eV (62%) in rev-vdW-DF2, 0.19 eV (57%) in RPBE. An apparent activation energy of sticking is only a rough measure of the saddle's energy from the gas. RPBE has no dispersion term, so can put a state that dispersion binds, as it does a large adsorbed molecule, far too high. The methods' agreement is therefore also counted without it."], "members": [{"member": "at neighbouring atoms of two dimers in one row (bare Ge and bare Ge)", "r²SCAN+rVV10": -1.89, "HSE06-D3(BJ)": -2.09, "rev-vdW-DF2": -1.8, "RPBE": -1.29}, {"member": "at neighbouring atoms of two dimers in one row (bare Si and bare Ge)", "r²SCAN+rVV10": -2.32, "HSE06-D3(BJ)": -2.5, "rev-vdW-DF2": -2.27, "RPBE": -1.73}, {"member": "at neighbouring atoms of two dimers in one row (bare Si and bare Si)", "r²SCAN+rVV10": -2.49, "HSE06-D3(BJ)": -2.67, "rev-vdW-DF2": -2.5, "RPBE": -1.97}], "agreement": {"margin": 0.03, "all methods but RPBE": {"on_each_member's_sign": {"agree": 3, "disagree": 0}, "on_each_pair's_order": {"agree": 3, "disagree": 0}}, "all methods": {"on_each_member's_sign": {"agree": 3, "disagree": 0}, "on_each_pair's_order": {"agree": 3, "disagree": 0}}, "HSE06-D3(BJ) against r²SCAN+rVV10": {"on_each_member's_sign": {"agree": 3, "disagree": 0}, "on_each_pair's_order": {"agree": 3, "disagree": 0}, "mean_difference": -0.187, "mean_absolute_difference_as_percent_of_the_mean_size": 8.4, "mean_absolute_difference_in_changes_between_members_as_percent_of_their_mean_size": 3.3}, "rev-vdW-DF2 against r²SCAN+rVV10": {"on_each_member's_sign": {"agree": 3, "disagree": 0}, "on_each_pair's_order": {"agree": 3, "disagree": 0}, "mean_difference": 0.0433, "mean_absolute_difference_as_percent_of_the_mean_size": 2.2, "mean_absolute_difference_in_changes_between_members_as_percent_of_their_mean_size": 16.7}, "RPBE against r²SCAN+rVV10": {"on_each_member's_sign": {"agree": 3, "disagree": 0}, "on_each_pair's_order": {"agree": 3, "disagree": 0}, "mean_difference": 0.57, "mean_absolute_difference_as_percent_of_the_mean_size": 25.5, "mean_absolute_difference_in_changes_between_members_as_percent_of_their_mean_size": 13.3}}}]}